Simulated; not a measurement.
{"formula": "Cu2O3", "space_group": "R-3c", "property": "magnetic ordering temperature, exchange couplings and magnons", "method": {"name": "r²SCAN linear response, with a classical Monte Carlo", "program": "The DFT code and UppASD 6.0.2"}, "notes": ["The spins are turned slightly, with all the electrons free to relax, and the energy is mapped on E = −Σ J e·e over pairs of unit vectors, so a positive J favours parallel spins.", "The magnons are from linear spin-wave theory without anisotropy.", "The Curie–Weiss temperature is much rougher than an ordering temperature, and can have the wrong sign where couplings compete.", "A coupling's neighbours are the number of such pairs that an atom of its first site has, on average.", "With the same couplings, quantum spins S would have mean-field and Curie–Weiss temperatures (S + 1)/S times as large as these classical ones.", "The remaining notes are on the crystal's structure and ground state.", "r²SCAN can choose the wrong magnetic order, or give one to a crystal that really has none."], "caution": "The crystal's structure or ground state is in some doubt; see the notes after the results.", "structure": {"cell": {"a": 4.915, "c": 13.437}, "sites": [["Cu", "12c", 0, 0, 0.1521], ["O", "18e", 0.3055, 0, 0.25]], "relaxed_in": "r²SCAN", "starting_structure": "a calculated one from the Alexandria database"}, "values": {"neel_temperature_K": 375, "mean_field_temperature_K": 475, "curie_weiss_temperature_K": -247, "model_keeps_the_order": true, "magnon_bandwidth_meV": 195, "fastest_magnon_speed_km_per_s": 58, "slowest_magnon_speed_km_per_s": 17, "mean_spins_with_what_they_induce_μB": {"Cu": 1.49}, "chief_couplings": [{"pair": "Cu–Cu", "distance_Å": 2.63, "neighbours": 1, "spins": "opposed", "J_meV": 20.9}, {"pair": "Cu–Cu", "distance_Å": 2.86, "neighbours": 3, "spins": "parallel", "J_meV": 9.3}, {"pair": "Cu–Cu", "distance_Å": 3.39, "neighbours": 3, "spins": "opposed", "J_meV": -5.2}, {"pair": "Cu–Cu", "distance_Å": 3.62, "neighbours": 6, "spins": "opposed", "J_meV": -14.2}, {"pair": "Cu–Cu", "distance_Å": 4.09, "neighbours": 1, "spins": "parallel", "J_meV": -1.1}, {"pair": "Cu–Cu", "distance_Å": 5.97, "neighbours": 3, "spins": "opposed", "J_meV": -4.1}, {"pair": "Cu–Cu", "distance_Å": 7.23, "neighbours": 6, "spins": "parallel", "J_meV": 1.2}]}, "ground_state": {"method": "r²SCAN", "program": "dft", "energy_above_hull_meV_per_atom": 66, "magnetic_order": "antiferromagnetic"}, "notes_on_the_results": {"notes": ["In this calculation it is an insulator.", "All of one atom's couplings add up to: Cu +123 meV. In such a sum each counts as positive where it favours this order. The model fades them out between 7 and 14 Å, and each sum is of the faded ones, though the chief couplings are given whole. In the model, parallel spins lie 93 meV per spin above this order, with the structure held.", "In the model this order is stable against every small turn, so no spiral, canting or other order lies lower.", "The response is on a k-mesh of 343 points, with a smearing of 0.05 eV.", "On Cu, r²SCAN's magnons are probably too high, as Sr₂CuO₂Cl₂'s are by nearly half.", "The remaining notes are on the crystal's structure and ground state.", "Without a U, the gap in r²SCAN of a compound with moments on an open d shell can be several times too narrow."]}, "run_times": {"this_property": ["r²SCAN single point (10 atoms, 196 k-points, spin-polarised, light settings): 9 s on 4 vCPUs (AMD EPYC).", "r²SCAN single point with exchange couplings (10 atoms, 7×7×7 k-mesh, spin-polarised): 97 s on 16 vCPUs (Intel Xeon).", "UppASD, classical Heisenberg Monte Carlo temperature scan with the model's ground state and spin waves (4 spins and 988 couplings per cell, supercells of some thousands of spins): 4.5 min on 2 vCPUs (AMD EPYC).", "Together these used 36 vCPU-minutes."]}}